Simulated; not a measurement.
{"formula": "Ag2MnSnS4", "space_group": "I-42m", "property": "lattice thermal conductivity", "of": {"temperature_K": 600}, "method": {"name": "the phonons' Boltzmann equation with three-phonon, four-phonon and isotope scattering but none by spins, and wave-like tunnelling between branches, on forces from r²SCAN", "program": "The DFT code, phono3py 4.13 and FourPhonon 1.3, with our own scripts for the force constants", "known_error": "In our tests near 300 K, some in PBEsol, crystals that were too anharmonic for this method or had imaginary modes came out at 0.3 to 4 times the measured value."}, "notes": ["The crystal is taken as perfectly ordered, and any mixing of its elements on one kind of site, as in a solid solution, would usually lower the conductivity, and greatly if their masses differ widely.", "Wavevectors q are in the reciprocal axes of the conventional cell.", "The values leave out spin–orbit coupling.", "The remaining notes are on the crystal's structure and ground state.", "r²SCAN can choose the wrong magnetic order, or give one to a crystal that really has none."], "caution": "Some of these results are doubtful; see the notes after them.", "values": {"conductivity_W_per_m_K": null}, "structure": {"cell": {"a": 5.613, "c": 11.971}, "sites": [["Ag", "4d", 0, 0.5, 0.25], ["Mn", "2a", 0, 0, 0], ["Sn", "2b", 0, 0, 0.5], ["S", "8i", 0.2502, 0.2502, 0.1165]], "relaxed_in": "r²SCAN", "starting_structure": "a calculated one from the Alexandria database"}, "ground_state": {"method": "r²SCAN", "program": "dft", "energy_above_hull_meV_per_atom": 13, "magnetic_order": "antiferromagnetic"}, "notes_on_the_results": {"notes": ["The conductivity isn't settled, since in displacements as large as thermal motion's at 600 K the cubic forces are 33.1% of the harmonic ones, and we trust force constants of the lattice at rest only up to 30%. The fitted force constants give no imaginary phonon.", "Its phonons' widths are on average 12.2% of their frequencies, where we trust this perturbation theory only up to 8%. Without four-phonon scattering, whose calculated rates are unsure once they are so high, the mean width would be 5.8%. The solution itself came to 0.52 W/(m K), as a mean over directions. That and the figures below may be far off, and count as no values. In our tests, crystals that were too anharmonic mostly came out at 0.4 to 0.9 times their measured conductivities, but CuI at 4 times. The force constants were fitted to the forces in 68 randomly displaced supercells, with Born charges found by perturbation theory with PBEsol+U, on the crystal as relaxed in that, with a U of 3.9 eV on Mn.", "By direction, the solution came to 0.59 W/(m K) in the plane of a and b, and 0.37 along c.", "The forces are those of the antiferromagnetic state that was calculated, at 0 K. Its spins then have less symmetry than the crystal, so the fit averages the force constants over their domains, and misses the harmonic forces by 0.9%. Heat that the spins carry is left out, and so is their scattering of phonons. That scattering would lower the lattice's part, above all where the spins are disordered. In our test at 300 K, MnF₂, MnO and MnTe, and NiO and Fe₂O₃ with a U, came out at 0.7 to 1.4 times their measured conductivities, but Cr₂O₃ at 3.4 times.", "The heat capacity is 1.72 MJ/(m³ K). In displacements as large as classical thermal motion's, the cubic forces are 33% of the harmonic ones. The strongest bonds set that figure, which says little of a loosely held atom. Over all the modes, most of which carry little heat, the phonons' widths are on average 12.2% of their frequencies, and would be 5.8% without four-phonon scattering. Four-phonon collisions make 46% of the scattering of those that carry the heat.", "Half of the heat is carried by phonons below 38 cm⁻¹, and nine tenths below 140, in a spectrum that reaches 348 and whose widest gap runs from 153 to 189. Half is carried by free paths of over 2.2 nm, in modes that hold 1.7% of the heat capacity. Half is carried by phonons that are faster than 1.6 km/s, and half by those that live longer than 1.3 ps. These medians follow whichever modes still carry the heat, so more scattering can raise them.", "By frequency, in steps of 25 cm⁻¹ from zero, the shares of the heat are 37, 16, 20, 10, 3, 6, 0, 0 and 3%, with 5% above 225. By branch, counted from the lowest at each wavevector, the first 6 carry 21, 19, 13, 1, 2 and 1%, and the other 18 together 44%.", "These are the 8 modes with the largest shares of the heat on this mesh of 1,210 wavevectors, each with its number of equivalent wavevectors, its frequency, speed and lifetime, and their joint share: branch 1 at q = (1/11, 0, 0), ×4, 10 cm⁻¹, 2.2 km/s, 34 ps, 6.5%; branch 1 at q = (1/11, 0, 1/5), ×8, 11 cm⁻¹, 1.3 km/s, 25 ps, 3.1%; branch 3 at q = (1/11, 0, 0), ×4, 20 cm⁻¹, 3.5 km/s, 5.3 ps, 2.6%; branch 2 at q = (1/11, 1/11, 0), ×4, 18 cm⁻¹, 2.2 km/s, 14 ps, 2.4%; branch 3 at q = (0, 0, 1/5), ×2, 22 cm⁻¹, 4.0 km/s, 6.9 ps, 2.3%; branch 3 at q = (1/11, 0, 1/5), ×8, 30 cm⁻¹, 3.4 km/s, 2.7 ps, 2.2%; branch 2 at q = (1/11, 0, 0), ×4, 11 cm⁻¹, 1.6 km/s, 19 ps, 2.0%; branch 1 at q = (1/11, 1/11, 1/5), ×8, 13 cm⁻¹, 1.4 km/s, 16 ps, 1.8%. The modes nearest Γ also stand for the longer waves that the mesh misses, so their shares, and those of the lowest frequencies, depend on the mesh. The four-phonon rates are sampled at random, so the lifetime and share of a mode that is scattered mostly that way can be far off.", "It would be 77% higher without four-phonon scattering, the same with one isotope of each element, and the same by relaxation times, which treat every collision as resisting the flow. Tunnelling between modes gives 37% of it, or 0.19 W/(m K), which is left out of the shares of the heat above. Our own correction for the longest sound waves, which phono3py's mesh samples poorly, gives 8% of the conductivity. In grains of 100 nm, whose walls scatter every phonon, it is 0.48 W/(m K), or 92% as much. That includes 0.19 W/(m K) of tunnelling, which was calculated again with the walls' scattering added to the modes' widths. Of the heat in those grains, tunnelling aside, half is carried below 53 cm⁻¹ and nine tenths below 144, and the lowest three branches carry 46%. With tunnelling, the conductivity within such a grain is 0.55 W/(m K) along a, 0.55 along b and 0.34 along c. Tunnelling isn't calculated again for the mean values without four-phonon scattering and with one isotope of each element, but is held at 0.19 W/(m K).", "By the fitted force constants, the lowest optical mode at Γ is 44 cm⁻¹, moving the atoms mostly perpendicular to c, with 49% of its kinetic energy on Ag, 18% on Mn, 17% on Sn and 15% on S; and the lowest mode of the waves that double the cell, at q = (1/2, 1/2, 0), is 27 cm⁻¹, moving the atoms mostly perpendicular to c, with 87% of its kinetic energy on Ag and 13% on S. Under 40 cm⁻¹ the fit can be off by tens of cm⁻¹, and can hide a weak instability. A mode can be low because its atoms are heavy, so these shares needn't show which atom is held most loosely.", "At 600 K its phonons are strongly damped. Heat then also shifts their frequencies, which is left out, and can change the value by a third or more.", "A separate calculation of its harmonic spectrum, by frozen waves, found no imaginary mode at its own wavevectors.", "The remaining notes are on the crystal's structure and ground state.", "The crystal lies 13 meV per atom above another structure of this formula, one built by analogy with a form of Ag₂ZnSnS₄, in space group I-4.", "Without a U, the gap in r²SCAN of a compound with moments on an open d shell can be several times too narrow."]}, "run_times": {"this_property": ["Drawing of randomly displaced supercells: 1 s on 4 vCPUs (Intel Xeon).", "r²SCAN single point, 72 runs (spin-polarised): from 19 s (48 atoms, 6 k-points) to 2.5 min (80 atoms, 12 k-points) on 16 vCPUs (Intel Xeon), summing to 70 min.", "PBEsol+U single point, 4 runs (16 atoms, spin-polarised): from 19 s (25 k-points, light settings) to 38 s (30 k-points) on 4 vCPUs (Intel Xeon), summing to 1.7 min.", "PBEsol+U single point, 2 runs (16 atoms, spin-polarised): 16 s (120 k-points) and 38 s (192 k-points) on 16 vCPUs (Intel Xeon).", "PBEsol+U search for the lowest filling of the orbitals, 2 runs (16 atoms, 15 k-points, spin-polarised, light settings): 21 to 22 s each on 4 vCPUs (Intel Xeon).", "PBEsol+U relaxation (16 atoms, 64 k-points, spin-polarised, 6 steps): 35 s on 16 vCPUs (Intel Xeon).", "PBEsol+U single point with band energies, 3 runs (16 atoms, 120 k-points, spin-polarised): from 24 s (bands at 5 k-points) to 83 s (bands at 140 k-points) on 16 vCPUs (Intel Xeon), summing to 2.3 min.", "PBEsol+U DFPT permittivity and Born charges with their ground state (16 atoms, 120 k-points, further k-points of its own for the field's response, spin-polarised): 6.8 min on 16 vCPUs (Intel Xeon).", "phono3py and FourPhonon, phonon Boltzmann transport with three-phonon scattering and randomly sampled four-phonon processes, after a fit of force constants to given forces (8 atoms, 1,210 three-phonon q-points): 2.5 min on 16 vCPUs (Intel Xeon).", "Together these used 22 vCPU-hours."]}}